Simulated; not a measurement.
{"formula": "NdPdGa", "space_group": "Pnma", "property": "electron–phonon coupling and superconductivity", "method": {"name": "Harmonic phonons and their coupling to the electrons by linear response in r²SCAN, without spin–orbit coupling, and then the isotropic Eliashberg equations, with an assumed μ* of 0.13, the conventional value (arXiv:cond-mat/9604124), which we take at the phonons' root mean square energy", "program": "our DFT code", "known_error": "In our tests on 39 superconductors it gave 0.3 to 5.5 times the measured transition temperature, and typically 1.3 times, on 20 its λ was typically 1.5 times the value inferred from experiment, and a few metals that hardly superconduct, or don't, got transitions of up to 12 K, but no crystal in those tests has 4f moments."}, "notes": ["The mesh of phonons stands for a supercell 12 Å wide. The electrons' smearing of 0.4 eV, with which the phonons were calculated, can hide a weak charge-density wave. For the sums over the Fermi surface, the phonons and their coupling were interpolated onto a much denser mesh.", "With an eighth of the points on the mesh for the Fermi surface, λ comes out within 1%, and the transition within 0.1 K. The full mesh's density of states is within 3% of the converged one. The phonons' own mesh wasn't refined. At q = (0, 0, 0.5), q = (0, 0.5, 0.5), q = (0.5, 0, 0.5) and q = (0.5, 0.5, 0.5) in the reciprocal axes of the cell that is given, where a distortion would double the primitive cell, the phonons are merely interpolated, so an instability there could be missed.", "The 4f moments of Nd, which would break the pairs and could remove any transition, are left out.", "Our own script gets the gap at 0 K, which is Δ and not 2Δ, from the isotropic transition by Mitrović's fit, the coherence length from that gap, and the penetration depth from λ and the plasma energy, as means over directions for a crystal without defects.", "The remaining notes are on the crystal's structure and ground state.", "Nd is calculated as trivalent, with its 4f electrons held in the core, so their moment and levels are left out. Its PAW file is pslibrary's, regenerated with an added f projector that was set by agreement with VASP."], "caution": "The crystal's structure or ground state is in some doubt; see the notes after the results.", "values": {"electron_phonon_coupling_lambda": 0.65, "lambda_by_the_element_that_moves": {"Nd": 0.28, "Pd": 0.21, "Ga": 0.16}, "three_lowest_branches_share_of_lambda_percent": 33, "most_strongly_coupled_share_of_the_zone_that_gives_half_of_lambda_percent": 44, "superconducting_temperature_without_4f_moments_K": 2.0, "superconducting_temperature_at_other_mu_star_without_4f_moments_K": {"0.10": 2.8, "0.16": 1.3}, "superconducting_temperature_anisotropic_without_4f_moments_K": 2.0, "superconducting_temperature_by_mcmillans_formula_without_4f_moments_K": 2.2, "superconducting_temperature_by_allen_and_dynes_formula_without_4f_moments_K": 2.3, "superconducting_gap_without_4f_moments_meV": 0.3, "gap_spread_without_4f_moments_percent": 20, "london_penetration_depth_without_4f_moments_nm": 77, "coherence_length_without_4f_moments_nm": 160, "sommerfeld_coefficient_with_phonon_enhancement_mJ_per_K2_per_mol_of_formula_units": 7.0, "states_of_both_spins_at_fermi_level_per_eV_per_atom": 0.6, "plasma_energy_eV": 3.3, "root_mean_square_fermi_speed_1e6_m_per_s": 0.38, "coupling_weighted_logarithmic_mean_phonon_energy_meV": 8.7, "coupling_weighted_root_mean_square_phonon_energy_meV": 11, "lambda_times_mean_square_phonon_energy_meV2": 80, "phonon_energy_below_which_half_of_lambda_lies_meV": 9.2, "highest_phonon_energy_meV": 23}, "structure": {"cell": {"a": 7.188, "b": 4.557, "c": 7.642}, "sites": [["Nd", "4c", 0.0222, 0.25, 0.1973], ["Pd", "4c", 0.2921, 0.25, 0.9067], ["Ga", "4c", 0.1742, 0.25, 0.579]], "relaxed_in": "r²SCAN", "starting_structure": "a calculated one from the Materials Project"}, "ground_state": {"method": "r²SCAN", "program": "our DFT code", "energy_above_hull_meV_per_atom": 0, "magnetic_order_without_4f_moments": "none"}, "notes_on_the_results": {"notes": ["The anisotropic transition temperature is from equations that let the gap vary over the Fermi surface, and follow the density of states away from the Fermi level. At a quarter of that temperature, the middle 90% of the states at the Fermi level have gaps of 0.28 to 0.34 meV, a spread of 20% of their mean.", "The remaining notes are on the crystal's structure and ground state.", "Learned potentials relaxed some other structures of this formula and put them higher, and DFT didn't calculate them, so one may still be lower."]}, "run_times": {"this_property": ["Our DFT code, r²SCAN single point, 2 runs (12 atoms): 15 s (54 k-points) and 34 s (350 k-points) on 4 vCPUs (AMD EPYC).", "Our DFT code, r²SCAN relaxation (12 atoms, 160 k-points, 4 steps): 11 s on 16 vCPUs (AMD EPYC).", "Our DFT code, r²SCAN DFPT electron–phonon coupling with its ground state, Boltzmann resistivity and Eliashberg equations (12 atoms, 216 k-points, 8-point q-mesh, 4,096-point fine k- and q-mesh): 2.4 h on 60 vCPUs (Intel Xeon).", "Together these used 143 vCPU-hours."]}}